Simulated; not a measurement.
{"formula": "PdSnS3", "space_group": "C2/m", "property": "electronic permittivity and Born charges", "method": {"name": "HSE06 perturbation theory, with the ions held, on the structure from r²SCAN+rVV10", "program": "dft", "known_error": "In our tests of HSE06 on 19 crystals without moments, the electronic permittivity was typically 2% from the measured one, and at worst 35% too low."}, "notes": ["The indices and the reflectance, at normal incidence, hold well below the gap and above the vibrations, and the polarisability is by Clausius and Mossotti's relation. A single permittivity is a mean over directions, and the single index and the reflectance follow from the mean electronic permittivity. The principal indices are listed lowest first, and the birefringence is their spread.", "Tensors have x along a and y in the plane of a and b, and a Born tensor is that of the atom at its site's listed position, with a row for each direction of the field. An element's sites are numbered in the structure's order.", "The structure's stability wasn't tested in HSE06.", "The values leave out spin–orbit coupling.", "The remaining notes are on the crystal's structure and ground state.", "The gap in r²SCAN+rVV10 is typically 20 to 30% too narrow, by our tests."], "caution": "Some of these results are doubtful; see the notes after them.", "structure": {"cell": {"a": 14.735, "b": 3.595, "c": 9.247, "beta": 107.76}, "sites": [["Pd", "4i", 0.1193, 0, 0.4732], ["Sn", "4i", 0.4127, 0, 0.1864], ["S", "4i", 0.1324, 0, 0.9915], ["S", "4i", 0.3184, 0, 0.3606], ["S", "4i", 0.4154, 0, 0.6992]], "relaxed_in": "r²SCAN+rVV10", "starting_structure": "a guess, made by putting other elements into another crystal's structure, and relaxing or resizing it with learned potentials"}, "values": {"electronic_permittivity": 6.74, "refractive_index": 2.6, "principal_refractive_indices": [2.273, 2.519, 2.951], "birefringence": 0.678, "reflectance_below_the_gap": 0.197, "electronic_polarisability_Å3_per_formula_unit": 18.3, "electronic_permittivity_tensor": [[5.17, 0, 0.08], [0, 8.71, 0], [0.08, 0, 6.34]], "born_charges_e": [{"site": "Pd", "mean": 0.85, "tensor": [[-0.06, 0, -0.01], [0, 2.58, 0], [0.09, 0, 0.03]]}, {"site": "Sn", "mean": 2.86, "tensor": [[2.33, 0, 0.03], [0, 3.28, 0], [0.11, 0, 2.96]]}, {"site": "S1", "mean": -1.61, "tensor": [[-0.75, 0, -0.1], [0, -2.66, 0], [-0.17, 0, -1.42]]}, {"site": "S2", "mean": -1.06, "tensor": [[-0.6, 0, 0.31], [0, -1.66, 0], [0.39, 0, -0.91]]}, {"site": "S3", "mean": -1.04, "tensor": [[-0.92, 0, -0.23], [0, -1.54, 0], [-0.41, 0, -0.66]]}]}, "ground_state": {"method": "r²SCAN+rVV10", "program": "dft", "energy_above_hull_meV_per_atom": 88, "magnetic_order": "none"}, "notes_on_the_results": {"notes": ["Those differ slightly, which adds to the error of any difference between the runs, and can by itself fail a check.", "The field's first k-mesh was too coarse, so HSE06's response is from a finer one.", "Where the gap without exact exchange is narrow or closed, as it is here, HSE06's electronic permittivity can be far off."]}, "run_times": {"this_property": ["HSE06 single point (10 atoms, 25 k-points): 16 s on 16 vCPUs (Intel Xeon).", "HSE06 DFPT permittivity and Born charges with their ground state (10 atoms, 25 k-points): 5.9 min on 16 vCPUs (AMD EPYC).", "r²SCAN DFPT permittivity and Born charges with their ground state (10 atoms, 25 k-points): 50 s on 16 vCPUs (Intel Xeon).", "r²SCAN DFPT permittivity and Born charges with their ground state (10 atoms, 60 k-points, further k-points of its own for the field's response): 31 s on 16 vCPUs (Intel Xeon).", "HSE06 DFPT permittivity and Born charges with their ground state (10 atoms, 81 k-points, further k-points of its own for the field's response): 3.1 min on 32 vCPUs (Intel Xeon).", "Together these used 3.6 vCPU-hours."]}}